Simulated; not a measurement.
{"formula": "Li6NBr3", "space_group": "Ibca", "property": "point defect", "of": {"defect": "interstitial Br"}, "method": {"name": "DD-RSH-CAM supercell at one k-point, with the atoms held where r²SCAN left them after a search in PBEsol, and corrected for its size", "program": "VASP 6.6.1, with our DFT code for the band gap and the permittivities, and pydefect 0.10.1 for the correction"}, "notes": ["Charges from +1 to −1 were calculated, in a supercell of 80 atoms whose images lie 11.4 Å apart. There, at one mean-value k-point, away from Γ, VASP relaxed twelve defect structures with PBEsol, and then, with r²SCAN, the best at each charge that the defect held. A relaxation stops, often at its first step in the second functional, once it is predicted to gain under 4 meV more in the first or 8 meV in the second, and that gain is counted. One that runs out of steps may have up to 50 meV left. The size correction (after Kumagai and Oba) uses a static permittivity of 8.0 to 8.2 by axis.", "Each charge's spin was chosen at a k-point that splits degenerate levels, and in PBEsol unless another came close there, so a higher one may be the true one. Only its likeliest places were calculated, so a lower one may have been missed. Only the nearest neighbours are listed, so longer bonds may be left out.", "The remaining notes are on the crystal's structure and ground state.", "The gap in r²SCAN is typically 20 to 30% too narrow, by our tests."], "structure": {"cell": {"a": 11.409, "b": 11.508, "c": 22.569}, "sites": [["Li", "16f", 0.0649, 0.1058, 0.0578], ["Li", "16f", 0.1066, 0.1114, 0.4646], ["Li", "16f", 0.1123, 0.0667, 0.9465], ["Li", "16f", 0.1358, 0.142, 0.2191], ["Li", "16f", 0.1462, 0.1792, 0.8067], ["Li", "16f", 0.1839, 0.1442, 0.6934], ["N", "8a", 0, 0, 0], ["N", "8b", 0.25, 0.25, 0.25], ["Br", "8c", 0.4713, 0, 0.25], ["Br", "8d", 0.25, 0.2306, 0], ["Br", "8e", 0, 0.25, 0.1368], ["Br", "8e", 0, 0.25, 0.3857], ["Br", "16f", 0.231, 0.0102, 0.127]], "relaxed_in": "r²SCAN", "starting_structure": "a calculated one from the Materials Project"}, "values": {"host_band_gap_eV": 4.94, "stable_charges": [1, 0, -1], "transition_levels": [{"charges": "+1/0", "above_valence_band_eV": 1.85, "below_conduction_band_eV": 3.09}, {"charges": "0/-1", "above_valence_band_eV": 2.39, "below_conduction_band_eV": 2.56}]}, "ground_state": {"method": "r²SCAN", "program": "our DFT code", "energy_above_hull_meV_per_atom": 8, "magnetic_order": "none"}, "notes_on_the_results": {"notes": ["VASP then ran DD-RSH-CAM on three of the defect's structures and on the perfect cell, with the atoms held. Those are the states that were stable in r²SCAN or might become so, and the hybrid hasn't tested any other charge. The valence-band top is the perfect cell's highest level, moved by r²SCAN's step from its k-point to the true top, and the gap of 4.9 eV is DD-RSH-CAM's by our DFT code. DD-RSH-CAM's share of exact exchange falls from 100% at short range to 31% at long range, which is the inverse of the crystal's electronic permittivity, and is half way between at 0.4 Å.", "As the Fermi level rises through the gap, the defect's charge goes from +1 to 0, then −1. (+1/0) lies 1.85 eV above the valence-band top and 3.09 eV below the conduction-band bottom. (0/−1) lies 2.39 eV above the valence-band top and 2.56 eV below the conduction-band bottom.", "Counting from the valence-band top, the study from r²SCAN's energies, in HSE06's gap of 3.5 eV, has (+1/0) at 1.07 eV; (0/−1) at 1.22 eV. That puts (+1/0) 2.41 eV and (0/−1) 2.27 eV below HSE06's conduction-band bottom.", "At a charge of −1, it has 5 Li at 2.48 to 2.94 Å, and one Br atom has moved 1.4 Å away from it. At a charge of 0, with one unpaired electron and 83% of the atoms' spin on one N, it has 4 Li at 2.38 to 2.64 Å and 1 N at 2.77 Å, and one Li atom has moved 1.3 Å away from it. At a charge of +1, it has 1 N at 1.95 Å, and one Li atom has moved 1.6 Å away from it."], "on_the_method": {"known_error": "This sort of defect wasn't checked systematically, but donors' levels deeper than 0.1 eV were 0.4 eV from measured ones on average, and anion vacancies' 0.2 eV."}}, "run_times": {"this_property": ["Our DFT code, r²SCAN DFPT permittivity and Born charges with their ground state (80 atoms, 16 k-points, further k-points of its own for the field's response): 81 s on 16 vCPUs (AMD EPYC).", "Our DFT code, RPA@r²SCAN dielectric matrix at one q-point with its ground state (80 atoms, 1 k-point, 6,181 empty bands, 100 eV screening cutoff): 18 min on 16 vCPUs (AMD EPYC).", "Our DFT code, DD-RSH-CAM single point (80 atoms, 4 k-points): 6.5 min on 32 vCPUs (AMD EPYC).", "Our DFT code, r²SCAN single point (80 atoms, 9 k-points): 12 s on 16 vCPUs (AMD EPYC).", "Our DFT code, HSE06 single point (80 atoms, 4 k-points): 5.3 min on 32 vCPUs (AMD EPYC).", "Our DFT code, r²SCAN single point with band energies (80 atoms, 16 k-points, bands at 4 k-points): 20 s on 16 vCPUs (AMD EPYC).", "Our DFT code, r²SCAN DFPT Γ-point phonons, permittivity and Born charges with their ground state (80 atoms, 16 k-points, further k-points of its own for the field's response): 9.6 min on 16 vCPUs (AMD EPYC).", "pydefect, finite-size charge corrections, 14 runs: 2 to 3 s each on 4 vCPUs (AMD EPYC), summing to 33 s.", "Its runs, timed or not, include those on the perfect crystal, and the semilocal search for the defect's structures."]}}